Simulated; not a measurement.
{"formula": "AmSb", "space_group": "Fm-3m", "property": "Bader charges", "method": {"name": "r²SCAN+rVV10, with Bader's analysis of the density", "program": "our DFT code", "known_error": "In our tests on over 100 crystals, our DFT code's and VASP's mean charges of an element differed by 0.01 e in the median, and by about 0.3 e at most, in perchlorates, where our DFT code's match a calculation with all the electrons."}, "notes": ["A Bader charge is not an oxidation state: in a salt it's usually smaller, and in an alloy it also counts how the atoms share the space.", "Our own script averages the atoms' charges, and gives any maximum of the density on a bond between two like atoms of a non-metal or metalloid to those atoms.", "Electrons between the atoms, as in an electride, count as an atom's unless the density has a maximum there.", "The values leave out spin–orbit coupling.", "The remaining notes are on the crystal's structure and ground state.", "Nearly all the compounds of Am from which the hull is built are copies of like elements' compounds, so a missing competing phase is likelier than usual.", "A partly filled 5f shell has several states in r²SCAN, and a calculation can end in one that is up to 0.1 eV per atom above the lowest, with another gap and another ranking of the magnetic orders. In our tests, r²SCAN's volumes for metals with moments on americium ran from 4 to 15% too large. In our tests against measurement, r²SCAN bound trivalent americium too weakly, by about 0.8 eV for each Am atom, and tetravalent by 0.4. So it can make americium divalent where it really isn't.", "The ground state's moments on americium are the spins alone, without the orbital moments that spin–orbit coupling brings. In trivalent americium, the usual kind, the orbital moment cancels the spin, so americium may really have no moment.", "DFT can miss strong correlation in the 5f bands of americium, so the real states at the Fermi level may be quite different.", "r²SCAN+rVV10 can give a metal moments that are too large, or that the real one lacks, and can choose the wrong order."], "caution": "The crystal's structure or ground state is in some doubt; see the notes after the results.", "values": {"mean_charges_e": {"Am": 1.3, "Sb": -1.3}, "mean_basin_volumes_Å3": {"Am": 23.9, "Sb": 39.8}}, "structure": {"cell": {"a": 6.341}, "sites": [["Am", "4a", 0, 0, 0], ["Sb", "4b", 0.5, 0.5, 0.5]], "relaxed_in": "r²SCAN+rVV10", "starting_structure": "a measured one from the Crystallography Open Database"}, "ground_state": {"method": "r²SCAN+rVV10", "program": "our DFT code", "energy_above_hull_meV_per_atom": 42, "magnetic_order": "antiferromagnetic"}, "notes_on_the_results": {"notes": ["The remaining notes are on the crystal's structure and ground state.", "In its magnetic order, a distortion strains the crystal by up to 1.1%, which is averaged out in the structure that is given.", "Spin–orbit coupling takes the ground state's density of states at the Fermi level from 1.18 to 1.74 per eV per atom. So large a change may come from a sharp peak, and is then unreliable."]}, "run_times": {"this_property": ["Our DFT code, r²SCAN+rVV10 single point with Bader charges (4 atoms, 1,728 k-points, spin-polarised): 18 s on 16 vCPUs (AMD EPYC)."]}}